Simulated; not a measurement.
{"formula": "Ge3Sb2O9", "space_group": "P6_3/m", "property": "point defect", "of": {"defect": "interstitial O"}, "method": {"name": "HSE06 supercell at one k-point, with the atoms held where r²SCAN+rVV10 left them after a search in PBEsol, and corrected for its size", "program": "VASP 6.6.1, with our DFT code for the band gap and the permittivities, and pydefect 0.10.1 for the correction", "known_error": "This sort of defect wasn't checked systematically, but donors' levels deeper than 0.1 eV were 0.3 eV from measured ones on average, and anion vacancies' 0.5 eV; it binds localised holes less deeply than our study in r²SCAN, by up to 2 eV in the widest gaps."}, "notes": ["Charges from 0 to −2 were calculated, in a supercell of 84 atoms whose images lie 9.5 Å apart. There, at one mean-value k-point, away from Γ, VASP relaxed seven defect structures with PBEsol, and then, with r²SCAN+rVV10, the best at each charge that the defect held. A relaxation stops, often at its first step in the second functional, once it is predicted to gain under 4 meV more in the first or 8 meV in the second, and that gain is counted. One that runs out of steps may have up to 50 meV left. The size correction (after Kumagai and Oba) uses a static permittivity of 6.8 to 9.0 by axis.", "Each charge's spin was chosen at a k-point that splits degenerate levels, and in PBEsol unless another came close there, so a higher one may be the true one. Only its likeliest places were calculated, so a lower one may have been missed. Only the nearest neighbours are listed, so longer bonds may be left out.", "The remaining notes are on the crystal's structure and ground state.", "The gap in r²SCAN+rVV10 is typically 20 to 30% too narrow, by our tests."], "caution": "Some of these results are doubtful; see the notes after them.", "values": {"host_band_gap_eV": 4.47, "stable_charges": [0, -1, -2], "further_charges_may_be_stable": true, "transition_levels": [{"charges": "0/-1", "above_valence_band_eV": 1.33, "below_conduction_band_eV": 3.14}, {"charges": "-1/-2", "above_valence_band_eV": 1.36, "below_conduction_band_eV": 3.12}]}, "structure": {"cell": {"a": 7.061, "c": 9.54}, "sites": [["Ge", "6h", 0.0815, 0.29, 0.25], ["Sb", "4f", "1/3", "2/3", 0.5184], ["O", "6h", 0.2649, 0.1917, 0.25], ["O", "12i", 0.0976, 0.433, 0.0985]], "relaxed_in": "r²SCAN+rVV10", "starting_structure": "a measured one from the Crystallography Open Database"}, "ground_state": {"method": "r²SCAN+rVV10", "program": "our DFT code", "energy_above_hull_meV_per_atom": 54, "magnetic_order": "none"}, "notes_on_the_results": {"notes": ["VASP then ran HSE06 on three of the defect's structures and on the perfect cell, with the atoms held. Those are the states that were stable in r²SCAN or might become so, and the hybrid hasn't tested any other charge. The valence-band top is the perfect cell's highest level, moved by r²SCAN's step from its k-point to the true top, and the gap of 4.5 eV is HSE06's by our DFT code. These values leave out spin–orbit coupling, which narrows the ground state's gap by 0.02 eV.", "As the Fermi level rises through the gap, the defect's charge goes from 0 to −1, then −2. (0/−1) lies 1.33 eV above the valence-band top and 3.14 eV below the conduction-band bottom. (−1/−2) lies 1.36 eV above the valence-band top and 3.12 eV below the conduction-band bottom. No positive state was found to be stable in the gap.", "Counting from the valence-band top, the study from r²SCAN+rVV10's energies, in the same gap, has (0/−1) unsettled at 0.56 eV; (−1/−2) at 1.82 eV. That study's energy at a charge of −1 isn't plain r²SCAN's, whose self-interaction tends to spread a carrier. The trapped hole's energy is taken from its orbital, as calculated in the same structure without that carrier.", "At a charge of −2, it has 3 Ge at 1.97 Å. At a charge of −1, with one unpaired electron and 92% of the atoms' spin on two O, it has 2 Ge at 1.93 Å and 1 O at 2.19 Å. At a charge of 0, it has 1 O at 1.48 Å, and one O atom has moved 1.1 Å away from it.", "At a charge of 0, HSE06 leaves a force of 0.9 eV/Å, net of any in the perfect cell, on an atom, so that state might gain up to some tenths of an eV by relaxing. With self-interaction taken out, the study in r²SCAN traps a hole 1.82 eV from the valence-band top, at a charge of −1. Methods can differ by half an eV or more on such a carrier, even on one structure.", "At a charge of 0 at least one starting structure didn't settle, or rearranged the whole cell, and is left out. No run was made at a positive charge, since the search stops where PBEsol shows no level of the defect's own for more holes, so such a state isn't ruled out.", "The charge −1 is stable by only 0.02 eV, which is within this method's error, so it may not be stable at all. HSE06 often makes so wide a gap too narrow, by a few tenths of an eV or, in the widest, by over 2 eV, so levels may lie further from one edge or both than is given, and one just inside the true gap may be missed."]}, "run_times": {"this_property": ["Our DFT code, r²SCAN single point (28 atoms, 48 k-points): 13 s on 4 vCPUs (AMD EPYC).", "Our DFT code, r²SCAN single point (28 atoms, 108 k-points): 10 s on 16 vCPUs (AMD EPYC).", "Our DFT code, r²SCAN single point with band energies, 3 runs (28 atoms, 48 k-points): from 8 s (bands at 14 k-points) to 14 s (bands at 39 k-points) on 16 vCPUs (AMD EPYC), summing to 31 s.", "Our DFT code, HSE06 single point with band energies (28 atoms, 18 k-points, bands at 1 k-point): 85 s on 16 vCPUs (Intel Xeon).", "Our DFT code, r²SCAN single point with band energies (28 atoms, 48 k-points, bands at 4 k-points): 11 s on 4 vCPUs (AMD EPYC).", "Our DFT code, r²SCAN DFPT Γ-point phonons, permittivity and Born charges with their ground state (28 atoms, 48 k-points, further k-points of its own for the field's response): 7 s on one H100 GPU.", "pydefect, finite-size charge corrections, 13 runs: 2 to 12 s each on 4 vCPUs, summing to 49 s.", "Its runs, timed or not, include those on the perfect crystal, and the semilocal search for the defect's structures."]}}